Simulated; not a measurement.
{"formula": "CsNa2CrS4", "space_group": "I-42m", "property": "effective masses", "method": {"name": "r²SCAN+rVV10 without spin–orbit coupling or phonons, as the bare bands' conductivity masses, averaged over each edge's carriers at 300 K", "program": "The DFT code and BoltzTraP2 26.3.1", "known_error": "We have no test on magnets or on bands as narrow as its holes', whose masses depend strongly on the functional, and whose real carriers often hop as small polarons."}, "notes": ["A carrier's mass is the harmonic mean over directions.", "The distance to the next band is the least at one k-point, among the states within 0.1 eV of the edge.", "The moments are held in their order, which a real crystal may have lost at 300 K. Another order, even of nearly the same energy, can halve or double a heavy mass.", "Values are capped at 50 mₑ. A heavier mass is only rough, and the interpolation's noise can make it far too light.", "The remaining notes are on the crystal's structure and ground state.", "r²SCAN+rVV10 can choose the wrong magnetic order, or give one to a crystal that really has none."], "caution": "Some of these results are doubtful; see the notes after them.", "structure": {"cell": {"a": 7.101, "c": 8.597}, "sites": [["Cs", "2a", 0, 0, 0], ["Na", "4d", 0, 0.5, 0.25], ["Cr", "2b", 0, 0, 0.5], ["S", "8i", 0.173, 0.173, 0.3579]], "relaxed_in": "r²SCAN+rVV10", "starting_structure": "a calculated one from the Alexandria database"}, "values": {"electron_mass_mₑ": 1.9, "electron_masses_by_direction_mₑ": {"in the ab plane": 1.8, "along c": 2.4}, "electron_density_of_states_mass_mₑ": 1.7, "effective_density_of_conduction_states_at_300_K_per_cm3": 5.6e+19, "distance_to_the_next_conduction_band_of_its_spin_eV": 0.88, "hole_mass_mₑ": 4.2, "hole_masses_by_direction_mₑ": {"in the ab plane": 2.9, "along c": "over 50"}, "hole_density_of_states_mass_mₑ": 4.7, "effective_density_of_valence_states_at_300_K_per_cm3": 2.5e+20, "distance_to_the_next_valence_band_of_its_spin_eV": 0.75}, "ground_state": {"method": "r²SCAN+rVV10", "program": "dft", "energy_above_hull_meV_per_atom": 146, "magnetic_order": "antiferromagnetic"}, "notes_on_the_results": {"notes": ["Holes: 2.85 mₑ in the ab plane and 170 along c, with a harmonic mean of 4.23. Their density-of-states mass, with all bands and valleys, is 4.69 mₑ. At the edge's own wavevector, the next band of its spin lies 0.94 eV lower. Among the states within 0.1 eV of the edge, that vertical distance falls to about 0.75 eV.", "The gap of these bands, 0.24 eV, is well under HSE06's, 1.52, but HSE06 can overstate the gaps of such compounds, so either may be the nearer.", "The real crystal may be a metal, without these band edges.", "The magnetic cell is twice as large as the crystal's primitive cell. That folds the bands, so the next band can be the same one, brought from another wavevector.", "The remaining notes are on the crystal's structure and ground state.", "Calculated moments can open a gap as narrow as this crystal's in one that is really a metal, as r²SCAN's do in TaSe₂, though a real gap may also be wider."]}, "run_times": {"this_property": ["r²SCAN+rVV10 single point with band energies, 5 runs (16 atoms, 216 k-points, spin-polarised): from 10 s (bands at 24 k-points) to 2.0 min (bands at 320 k-points) on 16 vCPUs, summing to 4.3 min.", "BoltzTraP2, band interpolation and Boltzmann transport (16 atoms, 4 bands, 137 irreducible k-points): 2 s on 4 vCPUs (AMD EPYC).", "Together these used 69 vCPU-minutes."]}}